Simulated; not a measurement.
{"formula": "ScCoGa3", "space_group": "Pm-3m", "property": "electric field gradients and quadrupole couplings", "method": {"name": "r²SCAN", "program": "dft", "known_error": "In our tests on 74 crystals, none a known magnet or with a U, 83 quadrupole couplings lay typically 10% from the measured ones, but small ones can be far off, and in four salts with nearly degenerate d orbitals Fe's Mössbauer splittings were mostly 1.6 to 3 times too large."}, "notes": ["The gradients are for atoms at rest. Vzz is the tensor's principal value of largest size. A coupling is the size of eQVzz/h, for the isotope's tabulated quadrupole moment Q (Stone, IAEA, INDC(NDS)-0833, 2021). A site's number counts its element's sites in the structure's order.", "The remaining notes are on the crystal's structure and ground state.", "r²SCAN puts the magnetic metals Cr, Fe and Co too low in energy beside many of their compounds, so one that has been made can seem unstable, most of all where that element is among its competing phases."], "caution": "Some of these results are doubtful; see the notes after them.", "values": {"sites": {"Sc": {"Vzz_1e21_V_per_m2": 3.46, "asymmetry": 0.0, "isotope": "45Sc", "quadrupole_coupling_size_MHz": 18.4, "highest_NQR_line_MHz": 3.95}, "Co": {"Vzz_1e21_V_per_m2": 3.25, "asymmetry": 0.0, "isotope": "59Co", "quadrupole_coupling_size_MHz": 33.0, "highest_NQR_line_MHz": 7.06}, "Ga1": {"Vzz_1e21_V_per_m2": -0.46, "asymmetry": 0.0, "Vzz_axis": "along ⟨100⟩ (towards a neighbouring Sc)", "isotope": "69Ga", "quadrupole_coupling_size_MHz": 1.91, "highest_NQR_line_MHz": 0.953}, "Ga2": {"Vzz_1e21_V_per_m2": 8.51, "asymmetry": 0.01, "Vzz_axis": "along ⟨111⟩", "isotope": "69Ga", "quadrupole_coupling_size_MHz": 35.2, "highest_NQR_line_MHz": 17.6}}}, "structure": {"cell": {"a": 6.088}, "sites": [["Sc", "3c", 0, 0.5, 0.5], ["Co", "3d", 0.5, 0, 0], ["Ga", "1b", 0.5, 0.5, 0.5], ["Ga", "8g", 0.2149, 0.2149, 0.2149]], "relaxed_in": "r²SCAN", "starting_structure": "a calculated one, made by putting other elements into a structure from the Materials Project or the Crystallography Open Database and relaxing it with the learned potential PET-OMat"}, "ground_state": {"method": "r²SCAN", "program": "dft", "energy_above_hull_meV_per_atom": 19, "magnetic_order": "ferrimagnetic"}, "notes_on_the_results": {"notes": ["At Ga1, a coarser mesh of k-points changes the gradient by 12%.", "By Löwdin's projections, Ga1's p orbital along the axis of Vzz holds 0.72 electrons, and the two across it 0.72 each on average; Ga2's p orbital along the axis of Vzz holds 0.66 electrons, and the two across it 0.84 each on average. These counts move charge from anions to cations, so they compare only between sites with like neighbours, and to about 0.03 electron. In our tests an imbalance of under 0.2 electron followed the gradient poorly.", "The structure's symmetry would allow no gradient at Ga1, but the magnetic order, or a distortion too slight to be shown, breaks that symmetry.", "At Sc and Co, a coarser mesh of k-points may change the gradient by up to a quarter, or by 0.04 × 10²¹ V/m² where it is small.", "The gradients are those of the magnetic state, whose order, uneven filling of the orbitals or slight distortion can give a site a gradient or an asymmetry that the structure's symmetry forbids. Where it makes a site's atoms differ, the largest is given. Vzz runs from +2.43 to +3.25 at Co. An NQR line leaves out the hyperfine field of that order, which would split it.", "The remaining notes are on the crystal's structure and ground state.", "DFT often gives a metal weak moments that the real one lacks, so this one's may not be real.", "In its magnetic order, a distortion strains the crystal by up to 0.4%, which is averaged out in the structure that is given."]}, "run_times": {"this_property": ["r²SCAN single point with electric field gradients, 2 runs (15 atoms, spin-polarised): 41 s (392 k-points) and 76 s (864 k-points) on 16 vCPUs (AMD EPYC).", "r²SCAN single point (15 atoms, 392 k-points, spin-polarised): 49 s on 16 vCPUs (AMD EPYC).", "Together these used 44 vCPU-minutes."]}}